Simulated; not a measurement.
{"formula": "Sc2V4Fe3C3", "space_group": "C2/c", "property": "altermagnetism and spin splitting", "method": {"name": "r²SCAN", "program": "dft", "known_error": "Its classing of a given order agreed with a second analysis for all 137 antiferromagnets in our tests, so it is as sure as the calculated order and structure."}, "notes": ["The remaining notes are on the crystal's structure and ground state.", "r²SCAN puts the magnetic metals Cr, Fe and Co too low in energy beside many of their compounds, so one that has been made can seem unstable, most of all where that element is among its competing phases.", "r²SCAN can give a metal moments that are too large, or that the real one lacks, and can choose the wrong order."], "caution": "The crystal's structure or ground state is in some doubt; see the notes after the results.", "values": {"is_altermagnet": false, "largest_spin_moment_within_a_sphere_μB": 2.59, "best_other_order_less_best_altermagnet_meV_per_magnetic_atom": -287}, "structure": {"cell": {"a": 8.9, "b": 5.143, "c": 13.18, "beta": 103.28}, "sites": [["Sc", "8f", 0.0407, 0.0821, 0.8795], ["V", "8f", 0.11, 0.4068, 0.0816], ["V", "8f", 0.2278, 0.4204, 0.4186], ["Fe", "4e", 0, 0.4213, 0.25], ["Fe", "8f", 0.2476, 0.1607, 0.2499], ["C", "4c", 0.25, 0.25, 0], ["C", "8f", 0.0863, 0.2592, 0.4999]], "relaxed_in": "r²SCAN", "starting_structure": "a calculated one from the Open Quantum Materials Database"}, "ground_state": {"method": "r²SCAN", "program": "dft", "energy_above_hull_meV_per_atom": 16, "magnetic_order": "antiferromagnetic", "kind_of_order_is_decided_in_this_method": false}, "notes_on_the_results": {"notes": ["In the calculated order, spins are parallel out to 5.14 Å, and opposed in all of the Fe1–Fe2 pairs at 6.47 Å and in all of the Fe1–Fe1 pairs at 6.64 Å. An element's sites are numbered as they come in the structure. The real crystal's pattern can be another.", "It isn't an altermagnet, since an inversion takes one spin's atoms to the other's, which makes the two spins' bands the same at every k-point. Of the orders that were searched, the best altermagnet lies 287 meV per Fe higher. That compares the best order of each sort on the structure and k-points of the search's rougher runs, and so leaves out what each gains by relaxing.", "The remaining notes are on the crystal's structure and ground state.", "The magnetic order is undecided, since the lowest states are too close to rank with confidence."]}}